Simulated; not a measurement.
{"formula": "CaLa2Mg3", "space_group": "P4/mmm", "property": "dilute substitutional solute", "of": {"solute": "Sb"}, "method": {"name": "r²SCAN supercell, relaxed in a fixed cell and corrected for its strain", "program": "dft", "known_error": "In pure non-magnetic metals, plain r²SCAN missed 22 measured heats of solution by 0.13 eV on average and up to 0.5, 32 changes of volume by 0.6 Å³ and up to 3.8, with transition metals' the worst, and 18 bindings with a vacancy by 0.07 eV and up to 0.2, and all three heats at saturation were 0.3 to 0.7 eV too high; no compound was checked."}, "notes": ["One atom of Sb took the place of one of Mg or La or Ca in a supercell of 48 atoms that repeats every 11.3 Å, and the atoms were relaxed in the fixed cell. Each of four unlike sites was calculated.", "An element's sites are numbered in the order in which the structure lists them."], "values": {"replaces": "Mg", "site": ["Mg", "2h", 0.5, 0.5, 0.1674], "heat_of_solution_from_its_element_eV": -2.46, "chemical_potential_of_the_replaced_atom_for_that_heat_from_its_element_eV": -0.23, "heat_of_solution_at_saturation_eV": 0.71, "change_of_volume_Å3_per_solute_atom": -6.9}, "structure": {"cell": {"a": 3.988, "c": 11.915}, "sites": [["Ca", "1a", 0, 0, 0], ["La", "2g", 0, 0, 0.3376], ["Mg", "1d", 0.5, 0.5, 0.5], ["Mg", "2h", 0.5, 0.5, 0.1674]], "relaxed_in": "r²SCAN", "starting_structure": "a calculated one from the Alexandria database"}, "ground_state": {"method": "r²SCAN", "program": "dft", "energy_above_hull_meV_per_atom": 14, "magnetic_order": "none"}, "notes_on_the_results": {"notes": ["Its heat of solution on Mg2 is −2.46 eV, counted from rhombohedral Sb (space group R-3m), so dissolving it gives off heat. That is for the growth of the host that favours the solute most, with a chemical potential, counted from the element at 0 K, of −0.23 eV for Mg, in equilibrium with elemental Ca, solid LaMg from the Materials Project and solid CaLaMg₂ from the Materials Project. The heat would be −2.32 eV on Mg1, −0.30 eV on La and −0.21 eV on Ca, in the growth that favours each. At saturation the heat on Mg2 is 0.71 eV, with chemical potentials, counted from the elements at 0 K, of −3.15 eV for Sb and −0.20 eV for Mg, in equilibrium with solid LaMg from the Materials Project, solid LaMg₂ from the Materials Project and solid La₂Sb from the Materials Project. The higher the heat at saturation, the less dissolves.", "With the Sb on Mg2, relaxing moves the nearest atoms: 4 Ca by 0.09 Å inwards; 4 La by 0.09 Å inwards; 6 Mg by 0.14 Å outwards on average. The Sb ends 0.10 Å off the site, and as nearest neighbours has 4 Ca at 3.31 Å, 4 La at 3.44 Å and 6 Mg at 4.01 to 4.24 Å. By the cell's stress and the host's bulk modulus, each atom of Sb would shrink the crystal by 6.9 Å³, or 22% of a mean atom's volume. This state has no moments, and no run started with one on the solute.", "On Mg1 the Sb would change the volume by −2.6 Å³, and has 8 La at 3.38 Å and 6 Mg at 4.08 to 4.17 Å. On La it would change the volume by −21.8 Å³, and has 8 Mg at 3.28 to 3.32 Å, 5 La at 3.73 to 3.84 Å and 1 Ca at 4.18 Å. On Ca it would change the volume by −22.0 Å³, and has 8 Mg at 3.26 Å, 2 La at 3.97 Å and 4 Ca at 3.98 Å.", "No site between the atoms was calculated. Each cell was relaxed again after the Sb had been pushed 0.3 Å off its place, so that no symmetry could hold it. That gained no more than 0.02 eV. A lower form may still have been missed. Zero-point motion and the entropy of vibrations are left out."]}, "run_times": {"this_property": ["Choice of a supercell: 2 s on 16 vCPUs (Intel Xeon).", "r²SCAN single point, 3 runs (6 atoms, 1,000 k-points): 19 to 25 s each on 4 vCPUs (Intel Xeon), summing to 69 s.", "r²SCAN single point, 5 runs (48 atoms, 5×5×5 k-mesh): 64 s to 2.7 min each on 16 vCPUs (Intel Xeon), summing to 9.2 min.", "r²SCAN relaxation in a fixed cell, 12 runs (48 atoms, 3×3×3 k-mesh): from 35 s (6 steps) to 7.2 min (5 steps) on 16 vCPUs (Intel Xeon), summing to 25 min.", "Together these used 9.1 vCPU-hours.", "Its runs, timed or not, include those on the perfect crystal, but not any shared ones behind its elements' energies and its competing phases."]}}